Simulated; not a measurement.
{"formula": "Ba2CrN3", "space_group": "P-1", "property": "refractive index and optical absorption", "method": {"name": "r²SCAN by independent particles, moved to HSE06's gap, without excitons, local fields, phonons or spin–orbit coupling", "program": "dft"}, "notes": ["The onsets share the error of HSE06's gap. In our tests on eight compounds of Cr, Fe, Co or Ni without moments, HSE06's gap was always wider than the measured one, by 0.5 to 2.3 eV, about as much as it lay above plain r²SCAN's.", "Coordinates of k are in the reciprocal axes of the conventional cell."], "caution": "Some of these results are doubtful; see the notes after them.", "structure": {"cell": {"a": 5.988, "b": 6.256, "c": 7.027, "alpha": 72.79, "beta": 67.5, "gamma": 63.74}, "sites": [["Ba", "2i", 0.0834, 0.1829, 0.1681], ["Ba", "2i", 0.34, 0.5591, 0.3065], ["Cr", "2i", 0.3671, 0.056, 0.6759], ["N", "2i", 0.1422, 0.3383, 0.732], ["N", "2i", 0.3169, 0.9221, 0.4968], ["N", "2i", 0.4046, 0.8493, 0.8932]], "relaxed_in": "r²SCAN", "starting_structure": "a guess, made by putting other elements into another crystal's structure, and relaxing or resizing it with learned potentials"}, "values": {"refractive_index_at_long_wavelengths": 2.58, "electronic_permittivity": 6.66, "refractive_index_at_589_nm": 2.92, "refractive_index_at_589_nm_by_polarisation": {"at 19° from a": 2.62, "at 22° from b": 3.0, "at 39° from c": 3.11}, "birefringence_at_long_wavelengths": 0.38, "birefringence_at_589_nm": 0.491, "abbe_number": null, "onset_of_direct_absorption_at_1_per_μm_eV": 1.77, "onset_above_band_gap_eV": 0.11, "onset_of_direct_absorption_at_10_per_μm_eV": 2.16, "direct_absorption_at_589_nm_per_μm": 7.6, "efficiency_of_an_ideal_solar_cell_0.5_μm_thick_by_direct_absorption_percent": 25.7}, "ground_state": {"method": "r²SCAN", "program": "dft", "energy_above_hull_meV_per_atom": 0, "magnetic_order": "none"}, "notes_on_the_results": {"notes": ["The shift to HSE06's gap, of 0.91 eV, is probably set by d or f levels. It would then be false for the other transitions, and this spectrum far from the real one.", "Every transition is moved up by 0.91 eV, which makes the least direct gap 1.70 eV, as in HSE06. The band gap in HSE06 is 1.66 eV, and without phonons nothing is absorbed between the two.", "The transition across r²SCAN's least direct gap, at a point near k = (0.03, −0.3, 0.16), is weak: its Kane energy 2|p|²/m is 0.02 eV, as a mean over polarisations. No transition at that point up to 3.0 eV higher has a mean Kane energy of 1 eV.", "Some polarisation reaches 1 per μm at 1.72 eV, and at 1.98 eV all of them do, a spread of 0.25 eV. The first polarisation lies at 34° from b and the last at 44° from b, 72° apart.", "Up to 9 eV, the mean ε₂, smoothed, has peaks of 1.9 at 2.1 eV, 6.8 at 4.9 eV and 7.4 at 6.8 eV.", "Light of 589 nm lies above the direct gap, so the index there is the real part of a complex one, which we haven't tested and which can change fast with the wavelength. The mean index doesn't rise from 656 nm to 486, where it is 2.95 and 2.88, so it has no Abbe number.", "Sunlight (AM1.5G) offers 23.7 mA/cm² above the band gap of 1.66 eV, of which a film 500 nm thick on a mirror, with no reflection at its front, absorbs 20.5. With only the radiative loss of a perfect absorber with that gap, a film's efficiency would be 25.7%. That is as uncertain as the absorption near the edge.", "The shift exceeds the gap that it corrects, so the strength of the absorption near the edge is uncertain.", "The remaining notes are on the crystal's structure and ground state.", "Learned potentials relaxed some other structures of this formula and put them higher, and DFT didn't calculate them, so one may still be lower.", "At its size, the gap in r²SCAN is typically 20 to 40% too narrow, by our tests, and can be under half the real one."], "on_the_method": {"known_error": "In our test on pyrite, in which so large a shift was set by d levels, this method put the edge of absorption over 1 eV too high."}}, "run_times": {"this_property": ["HSE06 single point with band energies (12 atoms, 80 k-points, bands at 7 k-points): 29 s on 16 vCPUs (AMD EPYC).", "r²SCAN single point with independent-particle optics, 2 runs (12 atoms, 180 k-points): 29 s (1 k-point for the optics, 47 empty bands) and 6.1 min (74 empty bands) on 16 vCPUs.", "Together these used 1.9 vCPU-hours."]}}